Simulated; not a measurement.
{"material": "amorphous Zn₀.₆Hf₀.₄O₁.₄ on GaN", "family": "amorphous insulators on GaN and silicon carbide", "design": {"channel": "GaN", "host": "Zn", "guest": "Hf", "share": 0.4, "nitrogen": 0}, "what": "one periodic stack of amorphous Zn₀.₆Hf₀.₄O₁.₄ and GaN(0001), with two interfaces", "formula": "Ga120Hf20Zn30H18N120O79", "method": "Quenched from the melt with the learned potential PET-MAD, and partly relaxed in r²SCAN with the channel's inner planes held. The barriers use this stack's line-up, HSE06 edges for the channel, and dielectric-dependent PBE0 edges for the vibrating glass. The channel is two mirrored halves, whose backs are capped with hydrogen and face each other across a gap.", "check_against_measurements": {"summary": "Barriers for holes were compared with 18 photoemission values from three groups, mostly of simple oxides on GaN. A change of insulator within one group's values was 0.63 eV off, against 1.03 eV for predicting no change, but among the metal oxides alone it was hardly better than predicting no change. Barriers for electrons failed the same check (1.6 eV off, no better than no change), and oxynitrides, the interface's own dipole and the other properties are unchecked.", "properties": {"barrier for holes": {"bar": "missed, with an error in a change of 0.63 eV, where 0.5 was allowed and predicting no change gives 1.03", "least_change_taken_as_resolved": "0.65 eV"}}, "failed": {"barrier for electrons": "an error in a change of 1.63 eV, against a bar of 0.50 and 1.60 for predicting no change"}}, "known_limit": "Against 12 measured cases on GaN and SiC, ten of this method's conduction edges were within about 0.8 eV, as often high as low. MgO's was about 3 eV too low, and that of an oxide of Al and Ti 1.5 eV too high. So a change in the barrier for electrons between insulators was no better than predicting none.", "caveats": ["By our own rule, a cell is partly crystallised if its cations' strongest Bragg peak is over half a perfect crystal's. Glassy ones have 0.15 to 0.4 of it, and some lie between.", "The hybrid's gaps of these glasses can miss those of real films by about 2 eV either way. Silica's is 9.9 eV against a measured 8.9 (Afanas'ev and Stesmans, 2000), and MgO's barriers on GaN are 2.3 eV for holes and 0.1 for electrons, against a measured 1.2 and 2.8 (Supardan and colleagues, 2019)."], "against_photoemission": "This very pair wasn't compared. In the check's ZnO on GaN, the barrier for holes is 0.71 eV below one group's measured value. This design may miss by another amount.", "quench_ps": 14.1, "partly_crystallised": false, "strongest_bragg_peak_of_the_cations": 0.218, "barriers_ev": {"electrons": 0.797, "holes": 0.661}, "r2scan_gap_at_one_k_point_ev": 2.376, "largest_force_left_ev_angstrom": 0.072, "structure_from_learned_potential": {"lattice_angstrom": [[9.567, 5.524, 0.0], [-9.567, 5.524, 0.0], [0.0, 0.0, 46.61]], "sites_fractional": [["Ga", 0.0032, 0.5021, 0.6026], ["Ga", 0.1646, 0.8319, 0.5988], ["Ga", 0.0024, 0.0036, 0.6013], ["Ga", 0.1704, 0.333, 0.6028], ["Ga", 0.3329, 0.6645, 0.6015], ["Ga", 0.3308, 0.1657, 0.6021], ["Ga", 0.5011, 0.5023, 0.6008], ["Ga", 0.6698, 0.8402, 0.6031], ["Ga", 0.5026, 0.0018, 0.6027], ["Ga", 0.6657, 0.337, 0.6006], ["Ga", 0.8346, 0.6734, 0.6009], ["Ga", 0.8369, 0.1714, 0.6029], ["N", 0.1672, 0.6648, 0.5874], ["N", 0.3359, 0.0015, 0.5885], ["N", 0.1684, 0.1684, 0.588], ["N", 0.3329, 0.4984, 0.5879], ["N", 0.5008, 0.8345, 0.589], ["N", 0.497, 0.3324, 0.5879], ["N", 0.6664, 0.6719, 0.588], ["N", 0.8358, 0.0056, 0.5883], ["N", 0.6687, 0.1697, 0.5888], ["N", 0.8361, 0.5042, 0.5888], ["N", 0.9997, 0.837, 0.5868], ["N", 0.0042, 0.3358, 0.5892], ["Ga", 0.1667, 0.6656, 0.5459], ["Ga", 0.3345, 0.0008, 0.5463], ["Ga", 0.167, 0.1671, 0.5462], ["Ga", 0.3329, 0.4994, 0.5462], ["Ga", 0.5004, 0.8335, 0.5467], ["Ga", 0.4992, 0.333, 0.5461], ["Ga", 0.6666, 0.6679, 0.5462], ["Ga", 0.8335, 0.0007, 0.5465], ["Ga", 0.667, 0.1666, 0.5465], ["Ga", 0.8343, 0.5009, 0.5464], ["Ga", 0.9996, 0.834, 0.5455], ["Ga", 0.0007, 0.3335, 0.5468], ["N", 0.0, 0.5, 0.5325], ["N", 0.1667, 0.8333, 0.5325], ["N", 0.0, 0.0, 0.5325], ["N", 0.1667, 0.3333, 0.5325], ["N", 0.3333, 0.6667, 0.5325], ["N", 0.3333, 0.1667, 0.5325], ["N", 0.5, 0.5, 0.5325], ["N", 0.6667, 0.8333, 0.5325], ["N", 0.5, 0.0, 0.5325], ["N", 0.6667, 0.3333, 0.5325], ["N", 0.8333, 0.6667, 0.5325], ["N", 0.8333, 0.1667, 0.5325], ["Ga", 0.0, 0.5, 0.4905], ["Ga", 0.1667, 0.8333, 0.4905], ["Ga", 0.0, 0.0, 0.4905], ["Ga", 0.1667, 0.3333, 0.4905], ["Ga", 0.3333, 0.6667, 0.4905], ["Ga", 0.3333, 0.1667, 0.4905], ["Ga", 0.5, 0.5, 0.4905], ["Ga", 0.6667, 0.8333, 0.4905], ["Ga", 0.5, 0.0, 0.4905], ["Ga", 0.6667, 0.3333, 0.4905], ["Ga", 0.8333, 0.6667, 0.4905], ["Ga", 0.8333, 0.1667, 0.4905], ["N", 0.1667, 0.6667, 0.4768], ["N", 0.3333, 1.0, 0.4768], ["N", 0.1667, 0.1667, 0.4768], ["N", 0.3333, 0.5, 0.4768], ["N", 0.5, 0.8333, 0.4768], ["N", 0.5, 0.3333, 0.4768], ["N", 0.6667, 0.6667, 0.4768], ["N", 0.8333, 1.0, 0.4768], ["N", 0.6667, 0.1667, 0.4768], ["N", 0.8333, 0.5, 0.4768], ["N", 0.0, 0.8333, 0.4768], ["N", 1.0, 0.3333, 0.4768], ["Ga", 0.1667, 0.6667, 0.4348], ["Ga", 0.3333, 1.0, 0.4348], ["Ga", 0.1667, 0.1667, 0.4348], ["Ga", 0.3333, 0.5, 0.4348], ["Ga", 0.5, 0.8333, 0.4348], ["Ga", 0.5, 0.3333, 0.4348], ["Ga", 0.6667, 0.6667, 0.4348], ["Ga", 0.8333, 1.0, 0.4348], ["Ga", 0.6667, 0.1667, 0.4348], ["Ga", 0.8333, 0.5, 0.4348], ["Ga", 0.0, 0.8333, 0.4348], ["Ga", 1.0, 0.3333, 0.4348], ["N", 0.0, 0.5, 0.4211], ["N", 0.1667, 0.8333, 0.4211], ["N", 0.0, 0.0, 0.4211], ["N", 0.1667, 0.3333, 0.4211], ["N", 0.3333, 0.6667, 0.4211], ["N", 0.3333, 0.1667, 0.4211], ["N", 0.5, 0.5, 0.4211], ["N", 0.6667, 0.8333, 0.4211], ["N", 0.5, 0.0, 0.4211], ["N", 0.6667, 0.3333, 0.4211], ["N", 0.8333, 0.6667, 0.4211], ["N", 0.8333, 0.1667, 0.4211], ["Ga", 0.0, 0.5, 0.3791], ["Ga", 0.1667, 0.8333, 0.3791], ["Ga", 0.0, 0.0, 0.3791], ["Ga", 0.1667, 0.3333, 0.3791], ["Ga", 0.3333, 0.6667, 0.3791], ["Ga", 0.3333, 0.1667, 0.3791], ["Ga", 0.5, 0.5, 0.3791], ["Ga", 0.6667, 0.8333, 0.3791], ["Ga", 0.5, 0.0, 0.3791], ["Ga", 0.6667, 0.3333, 0.3791], ["Ga", 0.8333, 0.6667, 0.3791], ["Ga", 0.8333, 0.1667, 0.3791], ["N", 0.1667, 0.6667, 0.3653], ["N", 0.3333, 1.0, 0.3653], ["N", 0.1667, 0.1667, 0.3653], ["N", 0.3333, 0.5, 0.3653], ["N", 0.5, 0.8333, 0.3653], ["N", 0.5, 0.3333, 0.3653], ["N", 0.6667, 0.6667, 0.3653], ["N", 0.8333, 1.0, 0.3653], ["N", 0.6667, 0.1667, 0.3653], ["N", 0.8333, 0.5, 0.3653], ["N", 0.0, 0.8333, 0.3653], ["N", 1.0, 0.3333, 0.3653], ["H", 0.3333, 1.0, 0.3435], ["H", 0.1667, 0.1667, 0.3435], ["H", 0.3333, 0.5, 0.3435], ["H", 0.5, 0.8333, 0.3435], ["H", 0.6667, 0.6667, 0.3435], ["H", 0.6667, 0.1667, 0.3435], ["H", 0.8333, 0.5, 0.3435], ["H", 0.0, 0.8333, 0.3435], ["H", 1.0, 0.3333, 0.3435], ["Ga", 0.9991, 0.4989, 0.9984], ["Ga", 0.1698, 0.8325, 0.9997], ["Ga", 0.0091, 0.0029, 0.0021], ["Ga", 0.1678, 0.3307, 0.9978], ["Ga", 0.3367, 0.6635, 0.9986], ["Ga", 0.3385, 0.1666, 0.0006], ["Ga", 0.5014, 0.4963, 0.0007], ["Ga", 0.6723, 0.8318, 0.0045], ["Ga", 0.5026, 0.9948, 0.0], ["Ga", 0.6677, 0.3314, 0.0011], ["Ga", 0.8365, 0.6689, 0.0018], ["Ga", 0.836, 0.1677, 0.9978], ["N", 0.1693, 0.6632, 0.0124], ["N", 0.3366, 0.9977, 0.0135], ["N", 0.1733, 0.1705, 0.014], ["N", 0.3334, 0.4962, 0.0129], ["N", 0.5009, 0.8288, 0.0143], ["N", 0.5025, 0.3318, 0.0146], ["N", 0.6673, 0.6614, 0.0152], ["N", 0.8405, 0.0052, 0.0139], ["N", 0.6689, 0.1637, 0.0132], ["N", 0.8353, 0.5003, 0.014], ["N", 0.0039, 0.8338, 0.0147], ["N", 0.003, 0.334, 0.0121], ["Ga", 0.167, 0.6658, 0.0549], ["Ga", 0.3337, 0.9996, 0.0555], ["Ga", 0.1682, 0.1683, 0.0558], ["Ga", 0.3329, 0.4994, 0.0551], ["Ga", 0.4989, 0.8325, 0.056], ["Ga", 0.5003, 0.3331, 0.0561], ["Ga", 0.6665, 0.665, 0.0566], ["Ga", 0.8351, 0.0023, 0.0559], ["Ga", 0.6672, 0.166, 0.0554], ["Ga", 0.834, 0.5, 0.0558], ["Ga", 0.0008, 0.8334, 0.0562], ["Ga", 0.0007, 0.3336, 0.0547], ["N", 0.0, 0.5, 0.0695], ["N", 0.1667, 0.8333, 0.0695], ["N", 0.0, 0.0, 0.0695], ["N", 0.1667, 0.3333, 0.0695], ["N", 0.3333, 0.6667, 0.0695], ["N", 0.3333, 0.1667, 0.0695], ["N", 0.5, 0.5, 0.0695], ["N", 0.6667, 0.8333, 0.0695], ["N", 0.5, 0.0, 0.0695], ["N", 0.6667, 0.3333, 0.0695], ["N", 0.8333, 0.6667, 0.0695], ["N", 0.8333, 0.1667, 0.0695], ["Ga", 0.0, 0.5, 0.1114], ["Ga", 0.1667, 0.8333, 0.1114], ["Ga", 0.0, 0.0, 0.1114], ["Ga", 0.1667, 0.3333, 0.1114], ["Ga", 0.3333, 0.6667, 0.1114], ["Ga", 0.3333, 0.1667, 0.1114], ["Ga", 0.5, 0.5, 0.1114], ["Ga", 0.6667, 0.8333, 0.1114], ["Ga", 0.5, 0.0, 0.1114], ["Ga", 0.6667, 0.3333, 0.1114], ["Ga", 0.8333, 0.6667, 0.1114], ["Ga", 0.8333, 0.1667, 0.1114], ["N", 0.1667, 0.6667, 0.1252], ["N", 0.3333, 1.0, 0.1252], ["N", 0.1667, 0.1667, 0.1252], ["N", 0.3333, 0.5, 0.1252], ["N", 0.5, 0.8333, 0.1252], ["N", 0.5, 0.3333, 0.1252], ["N", 0.6667, 0.6667, 0.1252], ["N", 0.8333, 1.0, 0.1252], ["N", 0.6667, 0.1667, 0.1252], ["N", 0.8333, 0.5, 0.1252], ["N", 0.0, 0.8333, 0.1252], ["N", 1.0, 0.3333, 0.1252], ["Ga", 0.1667, 0.6667, 0.1672], ["Ga", 0.3333, 1.0, 0.1672], ["Ga", 0.1667, 0.1667, 0.1672], ["Ga", 0.3333, 0.5, 0.1672], ["Ga", 0.5, 0.8333, 0.1672], ["Ga", 0.5, 0.3333, 0.1672], ["Ga", 0.6667, 0.6667, 0.1672], ["Ga", 0.8333, 1.0, 0.1672], ["Ga", 0.6667, 0.1667, 0.1672], ["Ga", 0.8333, 0.5, 0.1672], ["Ga", 0.0, 0.8333, 0.1672], ["Ga", 1.0, 0.3333, 0.1672], ["N", 0.0, 0.5, 0.1809], ["N", 0.1667, 0.8333, 0.1809], ["N", 0.0, 0.0, 0.1809], ["N", 0.1667, 0.3333, 0.1809], ["N", 0.3333, 0.6667, 0.1809], ["N", 0.3333, 0.1667, 0.1809], ["N", 0.5, 0.5, 0.1809], ["N", 0.6667, 0.8333, 0.1809], ["N", 0.5, 0.0, 0.1809], ["N", 0.6667, 0.3333, 0.1809], ["N", 0.8333, 0.6667, 0.1809], ["N", 0.8333, 0.1667, 0.1809], ["Ga", 0.0, 0.5, 0.2229], ["Ga", 0.1667, 0.8333, 0.2229], ["Ga", 0.0, 0.0, 0.2229], ["Ga", 0.1667, 0.3333, 0.2229], ["Ga", 0.3333, 0.6667, 0.2229], ["Ga", 0.3333, 0.1667, 0.2229], ["Ga", 0.5, 0.5, 0.2229], ["Ga", 0.6667, 0.8333, 0.2229], ["Ga", 0.5, 0.0, 0.2229], ["Ga", 0.6667, 0.3333, 0.2229], ["Ga", 0.8333, 0.6667, 0.2229], ["Ga", 0.8333, 0.1667, 0.2229], ["N", 0.1667, 0.6667, 0.2366], ["N", 0.3333, 1.0, 0.2366], ["N", 0.1667, 0.1667, 0.2366], ["N", 0.3333, 0.5, 0.2366], ["N", 0.5, 0.8333, 0.2366], ["N", 0.5, 0.3333, 0.2366], ["N", 0.6667, 0.6667, 0.2366], ["N", 0.8333, 1.0, 0.2366], ["N", 0.6667, 0.1667, 0.2366], ["N", 0.8333, 0.5, 0.2366], ["N", 0.0, 0.8333, 0.2366], ["N", 1.0, 0.3333, 0.2366], ["H", 0.3333, 1.0, 0.2585], ["H", 0.1667, 0.1667, 0.2585], ["H", 0.3333, 0.5, 0.2585], ["H", 0.5, 0.8333, 0.2585], ["H", 0.6667, 0.6667, 0.2585], ["H", 0.6667, 0.1667, 0.2585], ["H", 0.8333, 0.5, 0.2585], ["H", 0.0, 0.8333, 0.2585], ["H", 1.0, 0.3333, 0.2585], ["Zn", 0.5485, 0.191, 0.7857], ["O", 0.2378, 0.7733, 0.8097], ["Hf", 0.0175, 0.1822, 0.7334], ["O", 0.5294, 0.6527, 0.9171], ["Zn", 0.0538, 0.6009, 0.821], ["Zn", 0.4055, 0.8092, 0.6613], ["O", 0.9195, 0.554, 0.8498], ["Zn", 0.6716, 0.505, 0.946], ["O", 0.9954, 0.8188, 0.6872], ["O", 0.4588, 0.8611, 0.9019], ["O", 0.6661, 0.3341, 0.9617], ["Zn", 0.271, 0.3732, 0.8705], ["O", 0.6798, 0.2054, 0.8471], ["O", 0.8388, 0.6853, 0.9614], ["O", 0.8219, 0.7895, 0.8607], ["Hf", 0.8427, 0.6309, 0.8779], ["O", 0.7614, 0.3997, 0.7408], ["O", 0.5424, 0.3711, 0.693], ["O", 0.7001, 0.885, 0.6423], ["O", 0.1467, 0.3034, 0.7638], ["O", 0.7215, 0.3805, 0.7947], ["O", 0.0084, 0.0112, 0.6409], ["Zn", 0.2121, 0.5301, 0.7142], ["O", 0.3235, 0.7121, 0.7383], ["Zn", 0.4531, 0.6921, 0.8829], ["O", 0.3434, 0.161, 0.9612], ["O", 0.1123, 0.0902, 0.7064], ["O", 0.007, 0.0683, 0.9106], ["Zn", 0.2752, 0.9725, 0.6611], ["O", 0.0739, 0.3284, 0.7021], ["Hf", 0.6896, 0.0363, 0.671], ["Zn", 0.3371, 0.678, 0.8273], ["Zn", 0.5724, 0.7333, 0.7147], ["O", 0.6545, 0.3533, 0.6401], ["O", 0.3195, 0.5769, 0.7908], ["O", 0.6305, 0.8339, 0.7533], ["Zn", 0.0027, 0.2296, 0.9307], ["O", 0.7978, 0.5034, 0.9144], ["O", 0.389, 0.9597, 0.8586], ["Zn", 0.8088, 0.3565, 0.6618], ["O", 0.7915, 0.6958, 0.7946], ["O", 0.3135, 0.1477, 0.6428], ["O", 0.6662, 0.5221, 0.8551], ["O", 0.742, 0.8954, 0.8127], ["Hf", 0.0339, 0.8884, 0.7289], ["Zn", 0.4559, 0.0955, 0.9399], ["O", 0.717, 0.0056, 0.8636], ["O", 0.4991, 0.6897, 0.8444], ["O", 0.6903, 0.7024, 0.6879], ["O", 0.5296, 0.8799, 0.6956], ["O", 0.846, 0.1951, 0.9579], ["O", 0.6924, 0.831, 0.9657], ["O", 0.9672, 0.4988, 0.9584], ["O", 0.0028, 0.4957, 0.6432], ["O", 0.2549, 0.8143, 0.6842], ["Hf", 0.8027, 0.3223, 0.9326], ["O", 0.5104, 0.002, 0.6429], ["O", 0.0301, 0.0127, 0.9622], ["O", 0.9584, 0.9862, 0.7528], ["O", 0.8361, 0.5291, 0.6817], ["Zn", 0.801, 0.8614, 0.7753], ["O", 0.1014, 0.6801, 0.8986], ["O", 0.2835, 0.0179, 0.9121], ["Hf", 0.1411, 0.3815, 0.8031], ["Zn", 0.6685, 0.0209, 0.7569], ["Zn", 0.4387, 0.4163, 0.7241], ["Zn", 0.2712, 0.8575, 0.8919], ["Zn", 0.4029, 0.3236, 0.812], ["O", 0.1765, 0.3277, 0.9568], ["O", 0.2512, 0.3278, 0.8316], ["Hf", 0.6937, 0.5253, 0.7681], ["Zn", 0.1546, 0.1543, 0.6667], ["Zn", 0.3487, 0.499, 0.6602], ["O", 0.7036, 0.2088, 0.6901], ["O", 0.9568, 0.346, 0.9056], ["O", 0.2041, 0.8944, 0.7418], ["O", 0.5058, 0.5026, 0.6403], ["O", 0.3797, 0.5289, 0.7013], ["O", 0.1546, 0.5152, 0.841], ["O", 0.3668, 0.6561, 0.9587], ["O", 0.1814, 0.3265, 0.6437], ["O", 0.6208, 0.1744, 0.9127], ["O", 0.8486, 0.1849, 0.7499], ["Hf", 0.5784, 0.0595, 0.8769], ["O", 0.8239, 0.6916, 0.6402], ["Hf", 0.6661, 0.5377, 0.6667], ["Zn", 0.4821, 0.6535, 0.7691], ["O", 0.5462, 0.5059, 0.8016], ["Hf", 0.5444, 0.8292, 0.9383], ["Hf", 0.3648, 0.9008, 0.7214], ["O", 0.8327, 0.0086, 0.6913], ["Zn", 0.0903, 0.5043, 0.8815], ["O", 0.3048, 0.3058, 0.9083], ["Hf", 0.582, 0.2423, 0.721], ["Hf", 0.8552, 0.8705, 0.6666], ["Zn", 0.3287, 0.967, 0.8202], ["Hf", 0.3544, 0.4864, 0.9341], ["O", 0.8859, 0.6908, 0.7428], ["O", 0.0419, 0.4986, 0.7846], ["O", 0.0728, 0.5769, 0.7037], ["O", 0.3289, 0.6445, 0.6408], ["Zn", 0.7291, 0.3932, 0.8362], ["O", 0.5048, 0.9712, 0.9605], ["O", 0.5023, 0.3161, 0.7515], ["Zn", 0.8395, 0.95, 0.881], ["O", 0.6211, 0.0663, 0.7949], ["Zn", 0.4937, 0.2174, 0.662], ["Zn", 0.2162, 0.6723, 0.7723], ["Zn", 0.912, 0.5531, 0.7228], ["Hf", 0.0449, 0.6727, 0.6698], ["Hf", 0.0075, 0.6754, 0.9367], ["O", 0.9277, 0.7826, 0.9119], ["O", 0.3885, 0.1484, 0.8079], ["Hf", 0.6696, 0.6831, 0.8289], ["O", 0.7351, 0.9237, 0.9169], ["O", 0.5241, 0.065, 0.7437], ["Zn", 0.0278, 0.334, 0.663], ["O", 0.4995, 0.4805, 0.9607], ["O", 0.1467, 0.812, 0.6373], ["O", 0.4144, 0.0863, 0.6955], ["O", 0.5749, 0.583, 0.7443], ["O", 0.9444, 0.2358, 0.813], ["Hf", 0.2035, 0.1224, 0.9293], ["Zn", 0.8604, 0.3438, 0.7714], ["Hf", 0.7592, 0.0821, 0.8227], ["O", 0.2723, 0.5181, 0.895], ["O", 0.1505, 0.813, 0.9608], ["O", 0.8423, 0.1967, 0.643], ["Hf", 0.8623, 0.8791, 0.9392]]}, "structure_after_r2scan": {"lattice_angstrom": [[9.567, 5.524, 0.0], [-9.567, 5.524, 0.0], [0.0, 0.0, 46.61]], "sites_fractional": [["Ga", 0.0011, 0.5008, 0.6024], ["Ga", 0.1627, 0.8313, 0.5998], ["Ga", 0.0006, 0.0023, 0.6019], ["Ga", 0.1685, 0.3319, 0.6026], ["Ga", 0.3314, 0.664, 0.6013], ["Ga", 0.3279, 0.1634, 0.6031], ["Ga", 0.499, 0.501, 0.6004], ["Ga", 0.6679, 0.8385, 0.603], ["Ga", 0.5008, 0.001, 0.6021], ["Ga", 0.6629, 0.3356, 0.6007], ["Ga", 0.8325, 0.6718, 0.6012], ["Ga", 0.8344, 0.17, 0.603], ["N", 0.1654, 0.6648, 0.5876], ["N", 0.3334, 0.0001, 0.5886], ["N", 0.1663, 0.1669, 0.5882], ["N", 0.331, 0.4978, 0.5877], ["N", 0.4997, 0.8339, 0.5887], ["N", 0.4941, 0.3305, 0.5879], ["N", 0.665, 0.6709, 0.5879], ["N", 0.8344, 0.0046, 0.5885], ["N", 0.6674, 0.1692, 0.5886], ["N", 0.8338, 0.5029, 0.5888], ["N", 0.9979, 0.8361, 0.5872], ["N", 0.002, 0.3345, 0.5891], ["Ga", 0.1664, 0.666, 0.5461], ["Ga", 0.3338, 0.0006, 0.5465], ["Ga", 0.1668, 0.1668, 0.5464], ["Ga", 0.3326, 0.4994, 0.5462], ["Ga", 0.5003, 0.8334, 0.5466], ["Ga", 0.4986, 0.3324, 0.5462], ["Ga", 0.6666, 0.6679, 0.5463], ["Ga", 0.8336, 0.0007, 0.5467], ["Ga", 0.667, 0.1668, 0.5465], ["Ga", 0.8339, 0.5008, 0.5465], ["Ga", 0.9994, 0.8339, 0.5459], ["Ga", 0.0004, 0.3333, 0.5468], ["N", 0.0, 0.5, 0.5325], ["N", 0.1667, 0.8333, 0.5325], ["N", 0.0, 0.0, 0.5325], ["N", 0.1667, 0.3333, 0.5325], ["N", 0.3333, 0.6667, 0.5325], ["N", 0.3333, 0.1667, 0.5325], ["N", 0.5, 0.5, 0.5325], ["N", 0.6667, 0.8333, 0.5325], ["N", 0.5, 0.0, 0.5325], ["N", 0.6667, 0.3333, 0.5325], ["N", 0.8333, 0.6667, 0.5325], ["N", 0.8333, 0.1667, 0.5325], ["Ga", 0.0, 0.5, 0.4905], ["Ga", 0.1667, 0.8333, 0.4905], ["Ga", 0.0, 0.0, 0.4905], ["Ga", 0.1667, 0.3333, 0.4905], ["Ga", 0.3333, 0.6667, 0.4905], ["Ga", 0.3333, 0.1667, 0.4905], ["Ga", 0.5, 0.5, 0.4905], ["Ga", 0.6667, 0.8333, 0.4905], ["Ga", 0.5, 0.0, 0.4905], ["Ga", 0.6667, 0.3333, 0.4905], ["Ga", 0.8333, 0.6667, 0.4905], ["Ga", 0.8333, 0.1667, 0.4905], ["N", 0.1667, 0.6667, 0.4768], ["N", 0.3333, 1.0, 0.4768], ["N", 0.1667, 0.1667, 0.4768], ["N", 0.3333, 0.5, 0.4768], ["N", 0.5, 0.8333, 0.4768], ["N", 0.5, 0.3333, 0.4768], ["N", 0.6667, 0.6667, 0.4768], ["N", 0.8333, 1.0, 0.4768], ["N", 0.6667, 0.1667, 0.4768], ["N", 0.8333, 0.5, 0.4768], ["N", 0.0, 0.8333, 0.4768], ["N", 1.0, 0.3333, 0.4768], ["Ga", 0.1667, 0.6667, 0.4348], ["Ga", 0.3333, 1.0, 0.4348], ["Ga", 0.1667, 0.1667, 0.4348], ["Ga", 0.3333, 0.5, 0.4348], ["Ga", 0.5, 0.8333, 0.4348], ["Ga", 0.5, 0.3333, 0.4348], ["Ga", 0.6667, 0.6667, 0.4348], ["Ga", 0.8333, 1.0, 0.4348], ["Ga", 0.6667, 0.1667, 0.4348], ["Ga", 0.8333, 0.5, 0.4348], ["Ga", 0.0, 0.8333, 0.4348], ["Ga", 1.0, 0.3333, 0.4348], ["N", 0.0, 0.5, 0.4211], ["N", 0.1667, 0.8333, 0.4211], ["N", 0.0, 0.0, 0.4211], ["N", 0.1667, 0.3333, 0.4211], ["N", 0.3333, 0.6667, 0.4211], ["N", 0.3333, 0.1667, 0.4211], ["N", 0.5, 0.5, 0.4211], ["N", 0.6667, 0.8333, 0.4211], ["N", 0.5, 0.0, 0.4211], ["N", 0.6667, 0.3333, 0.4211], ["N", 0.8333, 0.6667, 0.4211], ["N", 0.8333, 0.1667, 0.4211], ["Ga", 0.0, 0.5, 0.3791], ["Ga", 0.1667, 0.8333, 0.3791], ["Ga", 0.0, 0.0, 0.3791], ["Ga", 0.1667, 0.3333, 0.3791], ["Ga", 0.3333, 0.6667, 0.3791], ["Ga", 0.3333, 0.1667, 0.3791], ["Ga", 0.5, 0.5, 0.3791], ["Ga", 0.6667, 0.8333, 0.3791], ["Ga", 0.5, 0.0, 0.3791], ["Ga", 0.6667, 0.3333, 0.3791], ["Ga", 0.8333, 0.6667, 0.3791], ["Ga", 0.8333, 0.1667, 0.3791], ["N", 0.1667, 0.6667, 0.3653], ["N", 0.3333, 1.0, 0.3653], ["N", 0.1667, 0.1667, 0.3653], ["N", 0.3333, 0.5, 0.3653], ["N", 0.5, 0.8333, 0.3653], ["N", 0.5, 0.3333, 0.3653], ["N", 0.6667, 0.6667, 0.3653], ["N", 0.8333, 1.0, 0.3653], ["N", 0.6667, 0.1667, 0.3653], ["N", 0.8333, 0.5, 0.3653], ["N", 0.0, 0.8333, 0.3653], ["N", 1.0, 0.3333, 0.3653], ["H", 0.3333, 1.0, 0.3435], ["H", 0.1667, 0.1667, 0.3435], ["H", 0.3333, 0.5, 0.3435], ["H", 0.5, 0.8333, 0.3435], ["H", 0.6667, 0.6667, 0.3435], ["H", 0.6667, 0.1667, 0.3435], ["H", 0.8333, 0.5, 0.3435], ["H", 0.0, 0.8333, 0.3435], ["H", 1.0, 0.3333, 0.3435], ["Ga", 0.9966, 0.4992, 0.998], ["Ga", 0.1669, 0.8318, 0.9992], ["Ga", 0.0069, 0.0019, 0.0021], ["Ga", 0.166, 0.3313, 0.998], ["Ga", 0.3353, 0.6643, 0.9987], ["Ga", 0.3362, 0.1669, 0.0009], ["Ga", 0.4989, 0.4966, 0.0004], ["Ga", 0.6709, 0.8329, 0.0034], ["Ga", 0.5005, 0.9955, 0.0002], ["Ga", 0.666, 0.3323, 0.0014], ["Ga", 0.8347, 0.6692, 0.0015], ["Ga", 0.8336, 0.168, 0.998], ["N", 0.1675, 0.6633, 0.0122], ["N", 0.3339, 0.9972, 0.0134], ["N", 0.1711, 0.1707, 0.0141], ["N", 0.3319, 0.497, 0.013], ["N", 0.5002, 0.8296, 0.0142], ["N", 0.5005, 0.3328, 0.0148], ["N", 0.6654, 0.6627, 0.0147], ["N", 0.8388, 0.0052, 0.0139], ["N", 0.667, 0.1642, 0.0134], ["N", 0.8342, 0.501, 0.0141], ["N", 0.0024, 0.8332, 0.0148], ["N", 0.001, 0.3346, 0.0121], ["Ga", 0.1666, 0.6658, 0.0547], ["Ga", 0.3332, 0.9993, 0.0554], ["Ga", 0.1678, 0.1683, 0.0558], ["Ga", 0.3327, 0.4994, 0.0551], ["Ga", 0.499, 0.8325, 0.0558], ["Ga", 0.5001, 0.3334, 0.056], ["Ga", 0.6663, 0.6653, 0.0562], ["Ga", 0.8346, 0.0021, 0.0558], ["Ga", 0.6669, 0.166, 0.0554], ["Ga", 0.834, 0.5003, 0.0557], ["Ga", 0.0006, 0.8332, 0.0561], ["Ga", 0.0004, 0.3338, 0.0546], ["N", 0.0, 0.5, 0.0695], ["N", 0.1667, 0.8333, 0.0695], ["N", 0.0, 0.0, 0.0695], ["N", 0.1667, 0.3333, 0.0695], ["N", 0.3333, 0.6667, 0.0695], ["N", 0.3333, 0.1667, 0.0695], ["N", 0.5, 0.5, 0.0695], ["N", 0.6667, 0.8333, 0.0695], ["N", 0.5, 0.0, 0.0695], ["N", 0.6667, 0.3333, 0.0695], ["N", 0.8333, 0.6667, 0.0695], ["N", 0.8333, 0.1667, 0.0695], ["Ga", 0.0, 0.5, 0.1114], ["Ga", 0.1667, 0.8333, 0.1114], ["Ga", 0.0, 0.0, 0.1114], ["Ga", 0.1667, 0.3333, 0.1114], ["Ga", 0.3333, 0.6667, 0.1114], ["Ga", 0.3333, 0.1667, 0.1114], ["Ga", 0.5, 0.5, 0.1114], ["Ga", 0.6667, 0.8333, 0.1114], ["Ga", 0.5, 0.0, 0.1114], ["Ga", 0.6667, 0.3333, 0.1114], ["Ga", 0.8333, 0.6667, 0.1114], ["Ga", 0.8333, 0.1667, 0.1114], ["N", 0.1667, 0.6667, 0.1252], ["N", 0.3333, 1.0, 0.1252], ["N", 0.1667, 0.1667, 0.1252], ["N", 0.3333, 0.5, 0.1252], ["N", 0.5, 0.8333, 0.1252], ["N", 0.5, 0.3333, 0.1252], ["N", 0.6667, 0.6667, 0.1252], ["N", 0.8333, 1.0, 0.1252], ["N", 0.6667, 0.1667, 0.1252], ["N", 0.8333, 0.5, 0.1252], ["N", 0.0, 0.8333, 0.1252], ["N", 1.0, 0.3333, 0.1252], ["Ga", 0.1667, 0.6667, 0.1672], ["Ga", 0.3333, 1.0, 0.1672], ["Ga", 0.1667, 0.1667, 0.1672], ["Ga", 0.3333, 0.5, 0.1672], ["Ga", 0.5, 0.8333, 0.1672], ["Ga", 0.5, 0.3333, 0.1672], ["Ga", 0.6667, 0.6667, 0.1672], ["Ga", 0.8333, 1.0, 0.1672], ["Ga", 0.6667, 0.1667, 0.1672], ["Ga", 0.8333, 0.5, 0.1672], ["Ga", 0.0, 0.8333, 0.1672], ["Ga", 1.0, 0.3333, 0.1672], ["N", 0.0, 0.5, 0.1809], ["N", 0.1667, 0.8333, 0.1809], ["N", 0.0, 0.0, 0.1809], ["N", 0.1667, 0.3333, 0.1809], ["N", 0.3333, 0.6667, 0.1809], ["N", 0.3333, 0.1667, 0.1809], ["N", 0.5, 0.5, 0.1809], ["N", 0.6667, 0.8333, 0.1809], ["N", 0.5, 0.0, 0.1809], ["N", 0.6667, 0.3333, 0.1809], ["N", 0.8333, 0.6667, 0.1809], ["N", 0.8333, 0.1667, 0.1809], ["Ga", 0.0, 0.5, 0.2229], ["Ga", 0.1667, 0.8333, 0.2229], ["Ga", 0.0, 0.0, 0.2229], ["Ga", 0.1667, 0.3333, 0.2229], ["Ga", 0.3333, 0.6667, 0.2229], ["Ga", 0.3333, 0.1667, 0.2229], ["Ga", 0.5, 0.5, 0.2229], ["Ga", 0.6667, 0.8333, 0.2229], ["Ga", 0.5, 0.0, 0.2229], ["Ga", 0.6667, 0.3333, 0.2229], ["Ga", 0.8333, 0.6667, 0.2229], ["Ga", 0.8333, 0.1667, 0.2229], ["N", 0.1667, 0.6667, 0.2366], ["N", 0.3333, 1.0, 0.2366], ["N", 0.1667, 0.1667, 0.2366], ["N", 0.3333, 0.5, 0.2366], ["N", 0.5, 0.8333, 0.2366], ["N", 0.5, 0.3333, 0.2366], ["N", 0.6667, 0.6667, 0.2366], ["N", 0.8333, 1.0, 0.2366], ["N", 0.6667, 0.1667, 0.2366], ["N", 0.8333, 0.5, 0.2366], ["N", 0.0, 0.8333, 0.2366], ["N", 1.0, 0.3333, 0.2366], ["H", 0.3333, 1.0, 0.2585], ["H", 0.1667, 0.1667, 0.2585], ["H", 0.3333, 0.5, 0.2585], ["H", 0.5, 0.8333, 0.2585], ["H", 0.6667, 0.6667, 0.2585], ["H", 0.6667, 0.1667, 0.2585], ["H", 0.8333, 0.5, 0.2585], ["H", 0.0, 0.8333, 0.2585], ["H", 1.0, 0.3333, 0.2585], ["Zn", 0.5267, 0.1851, 0.7848], ["O", 0.217, 0.7637, 0.8088], ["Hf", 0.006, 0.1726, 0.7335], ["O", 0.5178, 0.6557, 0.9157], ["Zn", 0.0344, 0.5926, 0.8205], ["Zn", 0.3923, 0.8142, 0.6604], ["O", 0.9004, 0.5469, 0.849], ["Zn", 0.6648, 0.5055, 0.9459], ["O", 0.9937, 0.8157, 0.6875], ["O", 0.4412, 0.8606, 0.9022], ["O", 0.6614, 0.3367, 0.9623], ["Zn", 0.2576, 0.3691, 0.8708], ["O", 0.6556, 0.2005, 0.8466], ["O", 0.8336, 0.6852, 0.9614], ["O", 0.8025, 0.7764, 0.8588], ["Hf", 0.8272, 0.6232, 0.8777], ["O", 0.7405, 0.3887, 0.74], ["O", 0.5275, 0.3643, 0.6929], ["O", 0.6963, 0.8813, 0.6422], ["O", 0.1315, 0.2951, 0.7641], ["O", 0.7029, 0.3729, 0.794], ["O", 0.0049, 0.0067, 0.6416], ["Zn", 0.2001, 0.5203, 0.7137], ["O", 0.3156, 0.7022, 0.739], ["Zn", 0.4273, 0.6912, 0.8825], ["O", 0.3397, 0.1631, 0.9617], ["O", 0.1056, 0.0822, 0.7066], ["O", 0.0055, 0.0773, 0.9138], ["Zn", 0.2275, 0.9647, 0.6666], ["O", 0.0651, 0.3165, 0.7013], ["Hf", 0.6846, 0.0281, 0.6714], ["Zn", 0.3193, 0.6703, 0.8264], ["Zn", 0.5672, 0.7275, 0.7141], ["O", 0.6447, 0.3439, 0.6402], ["O", 0.3011, 0.5682, 0.7905], ["O", 0.6186, 0.8316, 0.7521], ["Zn", 0.9971, 0.2359, 0.9309], ["O", 0.7858, 0.4984, 0.9144], ["O", 0.3592, 0.954, 0.8581], ["Zn", 0.7999, 0.3491, 0.662], ["O", 0.7691, 0.6892, 0.7938], ["O", 0.3082, 0.1408, 0.6433], ["O", 0.6462, 0.513, 0.8559], ["O", 0.7216, 0.8904, 0.8132], ["Hf", 0.0214, 0.8764, 0.7301], ["Zn", 0.4411, 0.087, 0.9399], ["O", 0.6721, 0.99, 0.8622], ["O", 0.4793, 0.6804, 0.8445], ["O", 0.6842, 0.6939, 0.6878], ["O", 0.5202, 0.8745, 0.6949], ["O", 0.8378, 0.1947, 0.9583], ["O", 0.691, 0.8403, 0.9644], ["O", 0.9609, 0.4982, 0.9582], ["O", 0.9969, 0.4903, 0.643], ["O", 0.2421, 0.8032, 0.6847], ["Hf", 0.7887, 0.3167, 0.9326], ["O", 0.5115, 0.0055, 0.6423], ["O", 0.0285, 0.0072, 0.9628], ["O", 0.9459, 0.9772, 0.7529], ["O", 0.8271, 0.5218, 0.6815], ["Zn", 0.7846, 0.8598, 0.776], ["O", 0.0806, 0.6745, 0.8977], ["O", 0.2727, 0.0179, 0.9123], ["Hf", 0.1219, 0.3752, 0.803], ["Zn", 0.6561, 0.0181, 0.7561], ["Zn", 0.4214, 0.4084, 0.7237], ["Zn", 0.247, 0.8531, 0.8917], ["Zn", 0.3765, 0.3095, 0.8113], ["O", 0.1733, 0.33, 0.9572], ["O", 0.2302, 0.3203, 0.8318], ["Hf", 0.6732, 0.5172, 0.7681], ["Zn", 0.1508, 0.1601, 0.6675], ["Zn", 0.3451, 0.501, 0.6596], ["O", 0.6818, 0.1971, 0.6888], ["O", 0.9428, 0.3435, 0.9056], ["O", 0.1899, 0.8759, 0.7424], ["O", 0.5011, 0.503, 0.6397], ["O", 0.3688, 0.525, 0.7006], ["O", 0.1363, 0.5086, 0.8406], ["O", 0.3636, 0.658, 0.9589], ["O", 0.1774, 0.326, 0.6433], ["O", 0.6064, 0.1718, 0.9127], ["O", 0.838, 0.179, 0.7488], ["Hf", 0.5478, 0.0584, 0.8763], ["O", 0.8178, 0.6852, 0.6405], ["Hf", 0.6527, 0.5242, 0.6668], ["Zn", 0.4536, 0.6563, 0.7653], ["O", 0.529, 0.489, 0.8022], ["Hf", 0.5363, 0.831, 0.9377], ["Hf", 0.3539, 0.8901, 0.7214], ["O", 0.8256, 0.9994, 0.6918], ["Zn", 0.0734, 0.4985, 0.8809], ["O", 0.3033, 0.3102, 0.9082], ["Hf", 0.5614, 0.2354, 0.7202], ["Hf", 0.8487, 0.8617, 0.6666], ["Zn", 0.301, 0.9558, 0.8192], ["Hf", 0.3476, 0.4883, 0.9336], ["O", 0.8717, 0.6818, 0.7427], ["O", 0.023, 0.4919, 0.7838], ["O", 0.0594, 0.5653, 0.7043], ["O", 0.3263, 0.6474, 0.6404], ["Zn", 0.7062, 0.3879, 0.8354], ["O", 0.4981, 0.9705, 0.9607], ["O", 0.481, 0.304, 0.7514], ["Zn", 0.7663, 0.9027, 0.8771], ["O", 0.6038, 0.0632, 0.7937], ["Zn", 0.4903, 0.1762, 0.6594], ["Zn", 0.1936, 0.6651, 0.7713], ["Zn", 0.8968, 0.5419, 0.7231], ["Hf", 0.0361, 0.6624, 0.67], ["Hf", 0.995, 0.6729, 0.9369], ["O", 0.9111, 0.7785, 0.9111], ["O", 0.362, 0.1352, 0.8061], ["Hf", 0.644, 0.6663, 0.8281], ["O", 0.7257, 0.927, 0.9151], ["O", 0.5092, 0.0576, 0.7426], ["Zn", 0.022, 0.3312, 0.6625], ["O", 0.494, 0.4842, 0.9603], ["O", 0.1369, 0.8079, 0.6381], ["O", 0.3922, 0.0718, 0.6953], ["O", 0.5531, 0.5746, 0.7448], ["O", 0.9222, 0.2323, 0.8123], ["Hf", 0.1993, 0.128, 0.9302], ["Zn", 0.8411, 0.3335, 0.7712], ["Hf", 0.736, 0.0771, 0.8224], ["O", 0.2558, 0.5141, 0.8953], ["O", 0.1436, 0.8083, 0.9604], ["O", 0.837, 0.1926, 0.6433], ["Hf", 0.8621, 0.8912, 0.9372]]}, "definitions": "The barrier for holes is the channel's valence edge less the insulator's, and that for electrons is the insulator's conduction edge less the channel's. By our own rule, the glass's valence edge passes over one filled level for every 20 anions, which in oxides usually puts it 0.2 to 0.7 eV under the highest, and with nitrogen can put it further. Its conduction edge passes over up to as many empty levels that are spread over fewer than ten atoms.", "run_times": ["r²SCAN and HSE06 on the channel's crystal (4 atoms): 11 s on 16 vCPUs (Intel Xeon).", "melt, quench and vibrations of the glass with PET-MAD, 6 runs (120 atoms): 1,424 to 3,411 s each on 4 vCPUs (AMD EPYC, Intel Xeon).", "r²SCAN relaxation of the glass in the DFT code, 6 runs (120 atoms): 256 to 557 s each on 16 vCPUs (AMD EPYC, Intel Xeon).", "levels of the glass in the DFT code, once with HSE06 and twice with dielectric-dependent PBE0, 6 runs (120 atoms): 662 to 1,218 s each on 16 vCPUs (AMD EPYC, Intel Xeon).", "melt and quench of the insulator on the channel with PET-MAD, 10 runs (297 atoms): 763 to 1,888 s each on 16 vCPUs (AMD EPYC, Intel Xeon).", "r²SCAN relaxation of the stack in the DFT code, 10 runs (387 atoms): 514 to 1,544 s each on 16 vCPUs (AMD EPYC, Intel Xeon)."]}